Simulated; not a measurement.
{"formula": "LuCo3B2", "space_group": "P6/mmm", "property": "surface energy and work function", "of": {"face": "(1 0 -1 0)", "terminations": ["B, with 2 Co at 0.72 Å beneath it as cut", "LuCo, with B at 1.43 Å beneath it as cut"]}, "method": {"name": "r²SCAN on a slab", "program": "dft", "known_error": "In our r²SCAN tests on four faces of Fe and Ni, work functions were 0.25 to 1.0 eV too low, and Fe's mean surface energy matched measurement; other magnets' are untested."}, "notes": ["The slab was started in the crystal's magnetic order, and no other was tried at the face.", "The surface stress is rough: in our test on one face of a metal, it went from 0.8 to 1.9 N/m with the mesh and the thickness.", "The moments are sizes, for each element's outermost atoms, however deep those lie. Each is within a sphere whose radius is about 0.4 of its atom's shortest bond, so a change in that bond at the face changes the value by that alone.", "The cut breaks 27.5 Lu–Co (2.89 Å), 20.6 Lu–B (2.87 Å), 13.7 Co–B (2.05 Å) and 13.7 Co–Co (2.49 Å) bonds per nm², for the two new faces together.", "The slab's two sides differ, so its energy and stress are their means, and any pair of numbers is in the order of the terminations.", "The slab is bare and stoichiometric. A learned potential (PET-OMat) chose its cut and starting positions, from which r²SCAN relaxed it, with its middle held. A reconstruction may have been missed, and no other thickness was tried.", "The remaining notes are on the crystal's structure and ground state.", "r²SCAN puts the magnetic metals Cr, Fe and Co too low in energy beside many of their compounds, so one that has been made can seem unstable, most of all where that element is among its competing phases.", "r²SCAN can give a metal moments that are too large, or that the real one lacks, and can choose the wrong order."], "structure": {"cell": {"a": 4.972, "c": 2.929}, "sites": [["Lu", "1a", 0, 0, 0], ["Co", "3g", 0.5, 0, 0.5], ["B", "2c", "1/3", "2/3", 0]], "relaxed_in": "r²SCAN", "starting_structure": "a measured one from the Crystallography Open Database", "slab": {"atoms": 36, "thickness_A": 12.9, "surface_cell": {"a": 4.97, "b": 5.86, "gamma": 90.0}}}, "values": {"mean_surface_energy_J_per_m2": 2.62, "work_function_eV": [5.36, 4.23], "mean_tensile_surface_stress_averaged_over_directions_N_per_m": 0.4, "outer_atoms_move_out_from_slab_middle_A": [{"B": -0.5}, {"Co": 0.06, "Lu": -0.16}], "moment_within_spheres_of_topmost_atoms_μB": [{"Co": 0.14}, {"Co": 1.08}], "their_moment_within_spheres_in_the_crystal_μB": [{"Co": 0.52}, {"Co": 0.46}]}, "ground_state": {"method": "r²SCAN", "program": "dft", "energy_above_hull_meV_per_atom": 7, "magnetic_order": "ferrimagnetic", "kind_of_order_is_decided_in_this_method": false}, "notes_on_the_results": {"notes": ["Relaxing forms new B–B bonds of 1.82 Å, and doubles the face's cell."]}, "run_times": {"this_property": ["The learned potential PET-OMat, first guess at the structure, which DFT may not use (6 atoms): 10 s on 4 vCPUs (Intel Xeon).", "The learned potential PET-OMat, screening and relaxations of candidate slabs, 3 runs (at most 96 atoms): from 49 s (1 face) to 2.7 min (11 faces) on 16 vCPUs (Intel Xeon), summing to 4.4 min.", "r²SCAN relaxation in a fixed cell, 5 runs (spin-polarised, cell with vacuum): from 70 s (24 atoms, 64 k-points, 5 steps) to 8.8 min (60 atoms, 35 k-points, 8 steps) on 16 vCPUs (Intel Xeon), summing to 27 min.", "r²SCAN single point, 10 runs (spin-polarised): from 15 s (6 atoms, 2,783 k-points) to 9.8 min (60 atoms, 60 k-points, cell with vacuum) on 16 vCPUs, summing to 33 min.", "Together these used 17 vCPU-hours.", "These runs were for 5 cuts of its faces together."]}}